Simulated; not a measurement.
{"formula": "TlPa2S5", "space_group": "I4/mcm", "property": "relaxed structure and formation energy", "method": {"name": "r²SCAN+rVV10", "program": "dft", "known_error": "On compounds of Pa to Cm in our tests, with or without rVV10, it missed over 50 measured formation enthalpies by 0.07 to 0.08 eV per atom and 147 volumes by 2.2% on average. Its competing phases and elements may have used any of our builds. Put on one zero, their energies agreed within 0.13 meV per atom in nine of ten, but about one magnetic run in fifty ended in another state."}, "notes": ["A learned potential took the relaxation's first steps, and DFT finished it. No distortion of lower symmetry was looked for, except any that an order of spins or orbitals brings, so the crystal may be unstable against one.", "The values with spin–orbit coupling rest on a further run, with no atom moved and the spins started along c. All the others leave it out. With Pa to Cm we haven't tested the coupling's effect on the formation energy against measurement, and it can differ much between functionals and between programs.", "The hull is built from a list of measured and predicted phases of these elements, in the same method. Most of those were relaxed by a learned potential and then loosely by DFT, which in a few left the potential's cell as it was.", "In our tests the cohesive energies of Th to Cm missed by up to 1 eV per atom.", "Without spin–orbit coupling, which lowers free atoms of Tl, Pb, Bi and Po, the cohesive energy is too high.", "A label such as S1 counts that element's sites, in the structure's order.", "The formation energy is relative to hcp Tl, tetragonal Pa and orthorhombic S₈.", "Our list of phases has no other structure of this formula, so none was compared.", "Few compounds of Pa have been made, so a missing competing phase is likelier than usual.", "A partly filled 5f shell has several states in r²SCAN, and a calculation can end in one that is up to 0.1 eV per atom above the lowest, with another gap and another ranking of the magnetic orders.", "The moments on protactinium are the spins alone, without the orbital moment, which opposes the spin and is usually as large or larger. The real moments on protactinium, and their order, may be quite different, or they may vanish.", "Protactinium has no stable isotope, so this crystal is radioactive.", "With spin–orbit coupling a gap in r²SCAN+rVV10 is usually too narrow, so it needn't be nearer the real one than the gap without.", "r²SCAN+rVV10 can choose the wrong magnetic order, or give one to a crystal that really has none."], "caution": "Some of these results are doubtful; see the notes after them.", "values": {"formation_energy_eV_per_atom": -1.616, "energy_above_hull_meV_per_atom": 0, "cohesive_energy_eV_per_atom": 5.55, "band_gap_eV": 0.65, "gap_is_direct": false, "least_direct_gap_eV": 0.72, "density_g_per_cm3": 7.15, "volume_Å3_per_atom": 24.02, "magnetic_order": "ferromagnetic", "kind_of_order_is_decided_in_this_method": false, "net_moment_μB_per_formula_unit": 1.0, "formation_energy_with_spin_orbit_eV_per_atom": -1.605, "band_gap_with_spin_orbit_eV": 0.53, "dimensions_of_bonding": 3, "is_polar": false, "nearest_neighbours_Å": {"Pa–S": 2.68, "Tl–S": 3.35}, "neighbours": {"Tl": "10 S (8 at 3.35 and 2 at 3.39 Å)", "Pa": "8 S (2 at 2.68, 2 at 2.83 and 4 at 2.85 Å) and 1 Pa at 3.39 Å", "S1": "4 Pa at 2.83 Å and 2 Tl at 3.39 Å", "S2": "3 Pa (1 at 2.68 and 2 at 2.85 Å) and 2 Tl at 3.35 Å"}, "lowest_mixture_of_other_formulas": [{"formula": "Pa2S5", "space_group": "C2/c", "share_of_atoms": 0.438, "formation_energy_eV_per_atom": -1.776, "structure_is_from": "Alexandria"}, {"formula": "PaS2", "space_group": "P-62m", "share_of_atoms": 0.281, "formation_energy_eV_per_atom": -1.935, "structure_is_by_analogy": true}, {"formula": "Tl4PaS4", "space_group": "C2/m", "share_of_atoms": 0.281, "formation_energy_eV_per_atom": -0.97, "structure_is_by_analogy": true}], "energy_above_that_mixture_meV_per_atom": -22}, "structure": {"cell": {"a": 7.529, "c": 13.556}, "sites": [["Tl", "4a", 0, 0, 0.25], ["Pa", "8h", 0.1591, 0.6591, 0], ["S", "4c", 0, 0, 0], ["S", "16l", 0.1457, 0.6457, 0.3758]], "relaxed_in": "r²SCAN+rVV10", "before_relaxation": {"source": "a guess, made by putting other elements into another crystal's structure, and relaxing or resizing it with learned potentials", "space_group": "I4/mcm", "cell": {"a": 7.558, "c": 14.016}, "sites": [["Tl", "4a", 0, 0, 0.25], ["Pa", "8h", 0.1596, 0.6596, 0], ["S", "4c", 0, 0, 0], ["S", "16l", 0.1451, 0.6451, 0.3808]]}}, "notes_on_the_results": {"notes": ["Another state ties with parallel spins, which are shown by convention.", "The lowest orders that were compared lie within 1 meV per magnetic atom of each other, so in this method the crystal would order only below about 10 K, if at all, unless other pairs of spins couple more strongly.", "Through its 10 S, Tl shares faces with 8 Pa, edges with 4 Tl, and corners with 2 Tl and 8 Pa. Through its 8 S, Pa shares faces with 4 Tl and 5 Pa, and corners with 4 Tl and 2 Pa.", "The relaxed crystal is itself among the listed phases, one built by analogy with a form of TlPa₂Se₅.", "The magnetic order is undecided, since the lowest states are too close to rank with confidence.", "The gap depends on the order: in r²SCAN+rVV10 and on the same k-points, another state, with opposed spins and no net moment, has a gap that is 0.07 eV wider.", "The band gap is indirect, from a point near k = (0.33, 0, 0) to the zone-boundary point k = (0.5, 0.5, 0). Both edges of the gap belong to the majority spin. The least direct gap within one spin lies at the zone-boundary point k = (0.5, 0.5, 0). r²SCAN puts the filled 5f levels of protactinium too high and the empty ones too low, so the real gap may be much wider than r²SCAN's. Here k is in the reciprocal axes of the conventional cell.", "Spin–orbit coupling changes the gap by at most a third, and on average narrows the direct gaps by under a third of the least one, so the bands are taken not to be inverted by it."]}, "run_times": {"relaxation_and_ground_state": ["The learned potential PET-MAD, first guess at the structure, which DFT may not use (16 atoms): 12 s on 4 vCPUs (AMD EPYC).", "r²SCAN+rVV10 single point, 4 runs (16 atoms): from 5 s (32 k-points, light settings) to 12 s (32 k-points, spin-polarised, light settings) on 4 vCPUs (AMD EPYC), summing to 32 s.", "r²SCAN+rVV10 single point, 7 runs (spin-polarised): from 6 s (16 atoms, 128 k-points) to 14 s (32 atoms, 16 k-points, light settings) on 16 vCPUs, summing to 64 s.", "r²SCAN+rVV10 relaxation, 4 runs (spin-polarised): from 7 s (16 atoms, 5×5×5 k-mesh, 2 steps) to 90 s (32 atoms, 64 k-points, 4 steps) on 16 vCPUs, summing to 2.1 min.", "r²SCAN+rVV10 single point, 2 runs (16 atoms, 32 k-points, spin-polarised, light settings): 43 to 55 s each on 4 vCPUs (AMD EPYC).", "r²SCAN+rVV10 single point with band energies, 3 runs (16 atoms, spin-polarised): from 6 s (32 k-points, bands at 12 k-points) to 42 s (128 k-points, bands at 39 k-points) on 16 vCPUs, summing to 73 s.", "r²SCAN+rVV10+SOC single point with band energies, 2 runs (16 atoms, 32 k-points): 17 s (bands at 12 k-points) and 50 s (with a search for the band edges over many further k-points) on 16 vCPUs.", "Together these used 98 vCPU-minutes."]}}